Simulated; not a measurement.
{"series": "Monolayers with S on the site of an anion beside S on the site of an anion across the layer", "what_changes": "the host", "about": "These values are gathered from the members' own records, and the series may have further members that aren't given here. A pair of members is compared in the methods that have both. The methods disagree on it if two put it in opposite orders, each by more than any stated margin, and it's otherwise too close to tell if one is within that margin. Signs are counted likewise. A percentage is null where the mean size is within the margin. Agreement between methods doesn't show that they're right.", "quantities": [{"quantity": "the neutral defect's formation energy, with every element from its own phase, in eV", "methods_and_checks": ["Plane-wave DFT, of single defects or pairs in free-standing monolayers, in cells of 72 to 252 sites at Γ, with no spin–orbit coupling. Each charge's lowest shape and spin was searched for, and charged cells are corrected to a lone defect. HSE06, r²SCAN+rVV10 and rev-vdW-DF2 are relaxed on their own lattices. The screened hybrid, whose exact exchange follows the sheet's screening, is a single point on HSE06's structure. X_Y is X on a site of Y, v a vacancy, ad an adatom and i an interstitial. The levels missed their lab check, by about 15% of the gap against 12 that were measured on substrates, and ordered those no better than chance. HSE06's type of doping was right in 24 of 26 cases. No formation energy was checked against a measurement."], "members": [{"member": "S_Se–S_Se(across) in WSe₂", "HSE06": -0.78, "r²SCAN+rVV10": -0.91, "rev-vdW-DF2": -1.0}, {"member": "S_Se–S_Se(across) in MoSe₂", "HSE06": -0.6, "r²SCAN+rVV10": -0.71, "rev-vdW-DF2": -0.82}, {"member": "S_Te–S_Te(across) in MoTe₂", "HSE06": -1.69, "r²SCAN+rVV10": -1.9, "rev-vdW-DF2": -1.95}], "agreement": {"margin": 0.1, "all methods": {"on_each_member's_sign": {"agree": 3, "disagree": 0}, "on_each_pair's_order": {"agree": 3, "disagree": 0}}, "r²SCAN+rVV10 against HSE06": {"on_each_member's_sign": {"agree": 3, "disagree": 0}, "on_each_pair's_order": {"agree": 3, "disagree": 0}, "mean_difference": -0.15, "mean_absolute_difference_as_percent_of_the_mean_size": 14.7, "mean_absolute_difference_in_changes_between_members_as_percent_of_their_mean_size": 9.2}, "rev-vdW-DF2 against HSE06": {"on_each_member's_sign": {"agree": 3, "disagree": 0}, "on_each_pair's_order": {"agree": 3, "disagree": 0}, "mean_difference": -0.233, "mean_absolute_difference_as_percent_of_the_mean_size": 22.8, "mean_absolute_difference_in_changes_between_members_as_percent_of_their_mean_size": 3.7}}}]}